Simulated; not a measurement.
{"formula": "CsSmGeS4", "space_group": "P2_12_12_1", "property": "piezoelectric response", "method": {"name": "r²SCAN+rVV10, from the Berry phases and stresses of strained cells, the Born charges and the vibrations at Γ, at 0 K, with the response to a field in r²SCAN", "program": "our DFT code", "known_error": "In our tests of r²SCAN on three crystals like wurtzite, d₃₃ was 2 to 20% from the measured one, and a soft crystal's coefficients, or those whose electrons' and atoms' parts largely cancel, can be much further off; none of those tests used our PAW files with 4f in the core."}, "notes": ["The coefficients are the independent ones of one domain, in Voigt's notation, with x along a and y in the plane of a and b. e is for a held strain, and d for a free crystal. Both change sign in the inverted crystal.", "The remaining notes are on the crystal's structure and ground state.", "Sm is calculated as trivalent, with its 4f electrons held in the core, so their moment and levels are left out. Its PAW file is pslibrary's, regenerated with an added f projector that was set by agreement with VASP.", "Sm's empty 4f level may really lie below the conduction band, and narrow the gap.", "The gap in r²SCAN+rVV10 is usually too narrow, unless a real 4f level lies inside it."], "caution": "Some of these results are doubtful; see the notes after them.", "values": {"largest_longitudinal_e_C_per_m2": 0.01, "largest_longitudinal_d_pC_per_N": 0.1, "largest_shear_d_pC_per_N": 2.9, "size_of_hydrostatic_d_pC_per_N": 0.0, "largest_longitudinal_g_mV_m_per_N": 0.9, "largest_thickness_coupling_k2_percent": 0.0, "largest_shear_thickness_coupling_k2_percent": 0.1, "largest_clamped_film_e31f_C_per_m2": 0.04, "largest_harvesting_figure_GPa": 0.03, "e_C_per_m2": {"e14": 0.01, "e25": -0.02, "e36": 0.04}, "d_pC_per_N": {"d14": 0.5, "d25": -2.9, "d36": 2.7}, "elastic_constants_GPa": {"C11": 51.9, "C12": 14.9, "C13": 10.4, "C22": 67.1, "C23": 10.7, "C33": 47.0, "C44": 10.8, "C55": 6.9, "C66": 14.8}}, "structure": {"cell": {"a": 6.478, "b": 6.766, "c": 17.681}, "sites": [["Cs", "4a", 0.0069, 0.0087, 0.0314], ["Sm", "4a", 0.2067, 0.0168, 0.7729], ["Ge", "4a", 0.2094, 0.5175, 0.1647], ["S", "4a", 0.0596, 0.0144, 0.4095], ["S", "4a", 0.0613, 0.2443, 0.6447], ["S", "4a", 0.0995, 0.7527, 0.6525], ["S", "4a", 0.106, 0.5763, 0.2818]], "relaxed_in": "r²SCAN+rVV10", "starting_structure": "a calculated one from the Materials Project"}, "ground_state": {"method": "r²SCAN+rVV10", "program": "our DFT code", "energy_above_hull_meV_per_atom": 0, "magnetic_order_without_4f_moments": "none"}, "notes_on_the_results": {"notes": ["The longitudinal e is largest in size along (x, y, z) = (0.58, 0.58, 0.58), at +0.01 C/m². Of that, 0.00 comes from the electrons with the atoms held, and +0.01 from the atoms' shifts.", "A plate's most nearly longitudinal thickness vibration has a coupling k² of under 0.1%, however the plate is cut. A shear thickness vibration's k² is up to 0.1%, with the normal along (x, y, z) = (0.63, 0.00, 0.78). Its motion is along (x, y, z) = (0.00, 1.00, 0.00), with an e of 0.02 C/m² in size and a stiffness at zero field of 12.4 GPa. The static permittivity along that normal is 8.4.", "In a film that its substrate holds in the plane, the transverse coefficient e₃₁,f, which is the charge on its faces for a stretch in the plane, is up to 0.04 C/m² in size, with the film's normal along (x, y, z) = (0.29, 0.29, 0.91). The harvesting figure e₃₁,f²/ε is under 0.1 GPa.", "In size, the largest longitudinal d is 0.1 pC/N, along (x, y, z) = (0.58, 0.58, 0.58). The largest voltage coefficient g of a plate with electrodes on its faces, which is d over the free crystal's permittivity, both along its normal, is 0.9 mV m/N, along (x, y, z) = (0.53, 0.56, 0.64). The largest shear coefficient of any cut is 2.9 pC/N in size, with the field along b, and the shear in the plane normal to the field. The crystal isn't polar, so an equal pressure on all sides gives no polarisation.", "No total e here reaches 0.1 C/m², and two programs' values can differ by 0.02 C/m², so e and the figures that follow from it are rough.", "The lowest vibration at Γ, at 19 cm⁻¹, is too near zero to tell whether the crystal would distort."]}, "run_times": {"this_property": ["Our DFT code, r²SCAN+rVV10 finite-difference Γ-point phonons with their ground state (28 atoms, 18 k-points): 70 min on 16 vCPUs (Intel Xeon).", "Our DFT code, r²SCAN DFPT permittivity and Born charges with their ground state (28 atoms, 18 k-points, 4×4×4 k-mesh for the field's response in a reduced basis): 12 min on 16 vCPUs (Intel Xeon).", "Our DFT code, r²SCAN+rVV10 single point with Berry-phase polarisation, 7 runs (28 atoms, 32 k-points): 28 to 40 s each on 16 vCPUs (Intel Xeon), summing to 3.8 min.", "Together these used 23 vCPU-hours."]}}